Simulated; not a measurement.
{"formula": "BaAg2SiSeS3", "space_group": "P1", "property": "elastic stiffness", "method": {"name": "r²SCAN, from the stresses under strains of about 1% with the atoms relaxed, at 0 K", "program": "dft", "known_error": "In our tests of r²SCAN on semiconductors and insulators without moments, the bulk modulus was typically 6% from the measured one (167 crystals), and the shear modulus 4%, mostly too high (57)."}, "notes": ["The constants are the independent ones, in Voigt's notation, with x along a and y in the plane of a and b.", "The first three moduli are a polycrystal's, as Hill's means of Reuss's and Voigt's bounds, and they give the sound speeds and the Debye temperature. The hydrostatic bulk modulus is a single crystal's, in the limit of zero pressure. The minimum conductivity is Cahill's estimate of what vibrations alone would carry in the same solid fully disordered, at high temperature, and isn't the crystal's.", "An elastically stable crystal can still have unstable vibrations.", "The remaining notes are on the crystal's structure and ground state.", "r²SCAN puts Cu's and Ag's filled d levels too high, so such a compound's gap is typically 0.6 to 1.1 eV too narrow, and can close."], "structure": {"cell": {"a": 6.281, "b": 6.321, "c": 6.324, "alpha": 112.42, "beta": 115.09, "gamma": 100.22}, "sites": [["Ag", "1a", 0, 0, 0], ["Ag", "1a", 0.4065, 0.3794, 0.0031], ["Ba", "1a", 0.1975, 0.6912, 0.4895], ["Si", "1a", 0.7175, 0.2086, 0.5144], ["Se", "1a", 0.3735, 0.8588, 0.1276], ["S", "1a", 0.0491, 0.1761, 0.514], ["S", "1a", 0.6756, 0.5319, 0.5027], ["S", "1a", 0.7337, 0.2253, 0.8648]], "relaxed_in": "r²SCAN", "starting_structure": "a calculated one from the Open Quantum Materials Database"}, "values": {"bulk_modulus_GPa": 42.2, "shear_modulus_GPa": 17.9, "young_modulus_GPa": 47.1, "poisson_ratio": 0.31, "elastically_stable": true, "elastic_constants_GPa": {"C11": 68.4, "C12": 33.7, "C13": 31.9, "C22": 64.3, "C23": 33.1, "C33": 82.0, "C44": 18.5, "C55": 17.3, "C66": 20.0, "C14": -5.5, "C15": 7.7, "C16": -7.7, "C24": -6.4, "C25": 6.5, "C26": -7.1, "C34": -7.9, "C35": 10.0, "C36": -1.5, "C45": 1.7, "C46": 2.4, "C56": -4.4}, "density_g_per_cm3": 4.81, "hydrostatic_bulk_modulus_GPa": 38.6, "bulk_modulus_bounds_GPa": [38.6, 45.8], "shear_modulus_bounds_GPa": [17.0, 18.9], "universal_anisotropy_index": 0.76, "bulk_over_shear_modulus": 2.35, "young_moduli_along_x_y_z_GPa": [46.1, 42.2, 56.3], "linear_compressibilities_along_x_y_z_per_TPa": [9.01, 9.68, 7.23], "longitudinal_sound_speed_km_per_s": 3.71, "transverse_sound_speed_km_per_s": 1.93, "mean_sound_speed_km_per_s": 2.16, "debye_temperature_K": 223, "minimum_lattice_thermal_conductivity_W_per_m_K": 0.51}, "ground_state": {"method": "r²SCAN", "program": "dft", "energy_above_hull_meV_per_atom": 6, "magnetic_order": "none"}, "run_times": {"this_property": ["r²SCAN relaxation in a fixed cell for the elastic constants, 13 runs (8 atoms, 120 k-points): from 14 s to 34 s (both of those: 5 steps) on 16 vCPUs (AMD EPYC), summing to 4.6 min."]}}